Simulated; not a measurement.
{"formula": "CsDyMnS3", "space_group": "Cmcm", "property": "band gap", "method": {"name": "HSE06, without phonons or spin–orbit coupling", "program": "our DFT code", "known_error": "In our tests on eight chalcogenides of divalent manganese, HSE06 missed the measured gap by 0.3 eV on average, and was about 1 eV too narrow in the one oxide."}, "notes": ["Whether the gap is direct is judged in the zone of the magnetic cell, which is twice as large as the crystal's primitive cell and folds its bands.", "Real 4f levels can lie within the gap, and absorb light below it.", "Excitations within a partly filled d shell can absorb light far below this gap.", "The remaining notes are on the crystal's structure and ground state.", "Dy is calculated as trivalent, with its 4f electrons held in the core, so their moment and levels are left out. Its PAW file is pslibrary's, regenerated with an added f projector that was set by agreement with VASP.", "r²SCAN+rVV10 can choose the wrong magnetic order, or give one to a crystal that really has none."], "structure": {"cell": {"a": 4.018, "b": 15.247, "c": 10.612}, "sites": [["Cs", "4c", 0, 0.2629, 0.25], ["Dy", "4a", 0, 0, 0], ["Mn", "4c", 0, 0.541, 0.25], ["S", "4c", 0, 0.9518, 0.25], ["S", "8f", 0, 0.3837, 0.5569]], "relaxed_in": "r²SCAN+rVV10", "starting_structure": "a calculated one from the Open Quantum Materials Database"}, "values": {"band_gap_eV": 3.13, "gap_type": "indirect", "least_direct_gap_eV": 3.17}, "ground_state": {"method": "r²SCAN+rVV10", "program": "our DFT code", "energy_above_hull_meV_per_atom": 0, "band_gap_eV": 2.07, "magnetic_order_without_4f_moments": "antiferromagnetic"}, "run_times": {"this_property": ["Our DFT code, HSE06 single point with band energies (24 atoms, 12 k-points, bands at 8 k-points, spin-polarised): 8.0 min on 32 vCPUs (AMD EPYC)."]}}